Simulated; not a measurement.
{"formula": "La2Pt4Ga3Al", "space_group": "P-4m2", "property": "relaxed structure and formation energy", "method": {"name": "r²SCAN", "program": "our DFT code", "known_error": "On alloys and other crystals with few anions or none in our tests, it missed measured formation enthalpies by 0.05 eV per atom and volumes by 1.5% on average. Its competing phases and elements may have used any of our builds. Put on one zero, their energies agreed within 0.13 meV per atom in nine of ten, but about one magnetic run in fifty ended in another state."}, "notes": ["A learned potential took the relaxation's first steps, and DFT finished it. No distortion of lower symmetry was looked for, except any that an order of spins or orbitals brings, so the crystal may be unstable against one.", "The values with spin–orbit coupling rest on a further run, with no atom moved. All the others leave it out. In our tests on six compounds, our DFT code and VASP differed by 0.01 eV per atom on average in the coupling's effect on the formation energy.", "The hull is built from a list of measured and predicted phases of these elements, in the same method. Most of those were relaxed by a learned potential and then loosely by DFT, which in a few left the potential's cell as it was.", "In our tests the cohesive energies of 22 transition metals missed by 0.4 eV per atom on average, and a compound carries its elements' errors in proportion.", "The states at the Fermi level are averaged over about 0.1 eV.", "A label such as Pt1 counts that element's sites, in the structure's order.", "The formation energy is relative to double hcp La, fcc Pt, α-Ga and fcc Al.", "Our list of phases has no other structure of this formula, so none was compared."], "caution": "Some of these results are doubtful; see the notes after them.", "structure": {"cell": {"a": 4.308, "c": 10.493}, "sites": [["La", "2g", 0, 0.5, 0.2514], ["Pt", "1a", 0, 0, 0], ["Pt", "1b", 0.5, 0.5, 0], ["Pt", "2g", 0, 0.5, 0.6311], ["Ga", "1c", 0.5, 0.5, 0.5], ["Ga", "2g", 0, 0.5, 0.8713], ["Al", "1d", 0, 0, 0.5]], "relaxed_in": "r²SCAN", "before_relaxation": {"source": "a calculated one from the Alexandria database", "space_group": "P-4m2", "cell": {"a": 4.307, "c": 10.67}, "sites": [["La", "2g", 0, 0.5, 0.2522], ["Pt", "1a", 0, 0, 0], ["Pt", "1b", 0.5, 0.5, 0], ["Pt", "2g", 0, 0.5, 0.6311], ["Ga", "1c", 0.5, 0.5, 0.5], ["Ga", "2g", 0, 0.5, 0.87], ["Al", "1d", 0, 0, 0.5]]}}, "values": {"formation_energy_eV_per_atom": -1.101, "energy_above_hull_meV_per_atom": 6, "cohesive_energy_eV_per_atom": 5.37, "band_gap_eV": 0.0, "states_at_fermi_level_per_eV_per_atom": 0.8, "unenhanced_sommerfeld_coefficient_mJ_per_K2_per_mol_of_atoms": 1.89, "density_g_per_cm3": 11.04, "volume_Å3_per_atom": 19.48, "magnetic_order": "none", "formation_energy_with_spin_orbit_eV_per_atom": -1.089, "band_gap_with_spin_orbit_eV": 0.0, "states_at_fermi_level_with_spin_orbit_per_eV_per_atom": 0.72, "dimensions_of_bonding": 3, "is_polar": false, "nearest_neighbours_Å": {"Pt–Ga": 2.52, "Pt–Al": 2.56, "La–Pt": 3.29}, "neighbours": {"La": "8 Pt (4 at 3.29 and 4 at 3.41 Å), 6 Ga (4 at 3.31 and 2 at 3.38 Å) and 2 Al at 3.38 Å", "Pt1 and Pt2": "4 Ga at 2.54 Å, 4 Pt at 3.05 Å and 4 La at 3.41 Å [distorted cuboctahedron]", "Pt3": "3 Ga (1 at 2.52 and 2 at 2.56 Å), 2 Al at 2.56 Å and 4 La at 3.29 Å", "Ga1": "4 Pt at 2.56 Å, 4 Al at 3.05 Å and 4 La at 3.38 Å [distorted cuboctahedron]", "Ga2": "5 Pt (1 at 2.52 and 4 at 2.54 Å) and 4 La at 3.31 Å", "Al": "4 Pt at 2.56 Å, 4 Ga at 3.05 Å and 4 La at 3.38 Å [distorted cuboctahedron]"}, "lowest_mixture_of_other_formulas": [{"formula": "LaPt2Ga2", "space_group": "P4/nmm", "share_of_atoms": 0.75, "formation_energy_eV_per_atom": -1.074, "structure_is_by_analogy": true}, {"formula": "LaPt2Al2", "space_group": "I4/mmm", "share_of_atoms": 0.25, "formation_energy_eV_per_atom": -1.206, "structure_is_from": "Alexandria"}], "energy_above_that_mixture_meV_per_atom": 6}, "notes_on_the_results": {"notes": ["In a separate calculation of its elastic constants at 0 K, a strain lowered the structure's energy, so it came out mechanically unstable. These values are for it undistorted.", "The relaxed crystal is itself among the listed phases, one from Alexandria.", "No lower state came from starting with parallel or opposed spins."]}, "run_times": {"relaxation_and_ground_state": ["The learned potential PET-MAD, first guess at the structure, which DFT may not use (10 atoms): 13 s on 4 vCPUs (AMD EPYC).", "Our DFT code, r²SCAN single point, 9 runs (10 atoms): from 11 s (192 k-points, light settings) to 27 s (192 k-points, spin-polarised, light settings) on 4 vCPUs (AMD EPYC), summing to 3.0 min.", "Our DFT code, r²SCAN single point, 3 runs (20 atoms, spin-polarised, light settings): from 20 s (98 k-points) to 39 s (128 k-points) on 16 vCPUs (AMD EPYC), summing to 80 s.", "Our DFT code, r²SCAN relaxation (10 atoms, 196 k-points, 5 steps): 32 s on 4 vCPUs (AMD EPYC).", "Our DFT code, r²SCAN relaxation (10 atoms, 432 k-points, 9 steps): 26 s on 16 vCPUs (AMD EPYC).", "Our DFT code, r²SCAN single point with band energies (10 atoms, 256 k-points, bands at 115 k-points): 18 s on 16 vCPUs (AMD EPYC).", "Our DFT code, r²SCAN single point with density of states (10 atoms, 147 k-points, 1,176-point k-mesh for the density of states): 15 s on 16 vCPUs (AMD EPYC).", "Our DFT code, r²SCAN+SOC single point with density of states (10 atoms, 147 k-points, 1,176-point k-mesh for the density of states): 45 s on 16 vCPUs (AMD EPYC).", "Together these used 64 vCPU-minutes."]}}